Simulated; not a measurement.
{"formula": "In3AlAs4", "space_group": "P-43m", "property": "a dopant's or impurity's charge states, levels and formation energy", "of": {"defect": "interstitial Fe"}, "series": ["Guests between the atoms in In3AlAs4 (P-43m)", "Fe between the atoms in different crystals"], "results": {"r²SCAN+rVV10": {"method": {"name": "r²SCAN+rVV10 supercell at one k-point, searched from several starting structures in PBEsol, corrected for its size, and set against HSE06's band edges, with the energies of the states that are stable or nearly so from a larger supercell of 96 atoms at four k-points", "program": "VASP 6.6.1 for the supercells and the alignment of the band edges, and our DFT code for the host's permittivities, gap in HSE06 and competing phases, with our own scripts for the search, the relaxations and the size correction", "known_error": "As it's run here, against 10 measured levels of interstitials (all in Si or Ge), this method was 0.08 eV off on average, or 7% of the gap (18% at worst), where guessing mid-gap is 27% off. Any that it didn't find in the gap (2) count as at its edge. That passed our mark. The tests of the method as it's run here weren't blind: the calculation, and our rules for which values count, were refined after results on those cases had been seen, though nothing was fitted to them. Formation energies were checked only for 8 interstitial 3d metals in Si, and were 0.43 eV (16%) from measured ones on average, and mostly too low.", "formation_energies": "They are VASP's, all lowered by 0.04 eV, which is our DFT code's difference from it on single points at a charge of +2, each with its own elements. That is because VASP's PAW files here are lighter."}, "values": {"host_band_gap_in_HSE06_eV": 1.04, "stable_charges": [2, 1, 0], "further_charges_may_be_stable": true, "transition_levels": [{"charges": "+2/+1", "above_valence_band_eV": 0.56, "below_conduction_band_eV": 0.48}, {"charges": "+1/0", "above_valence_band_eV": null, "below_conduction_band_eV": null}], "formation_energy_with_fermi_level_at_valence_band_top_eV": {"+3": 0.87, "+2": 0.8, "+1": 1.36, "0": null}, "formation_energy_with_fermi_level_in_mid_gap_eV": 1.84, "growth_for_these_energies": {"favours_the_defect": "most", "chemical_potentials_from_elements_at_0_K_eV": {"Fe": -0.01}, "in_equilibrium_with": ["the phases into which the crystal would decompose, in its place", "solid Fe₁₄As from our own calculations", "solid Fe₅Al (structure by analogy)", "solid AlAs from the Materials Project"]}, "unpaired_electrons": {"+2": 4, "+1": 3}, "capture_of_a_carrier": {"check_of_the_relaxation_energy": {"method": "r²SCAN+rVV10 in VASP, on its own structures, corrected for each cell's size", "in_the_first_supercell_at_one_k_point_eV": 0.51}, "charge_before": 1, "captures": "hole", "zero_phonon_line_eV": 0.55, "relaxation_energy_eV": 0.51, "classical_barrier_to_nonradiative_capture_eV": 0.0, "emission_peak_if_radiative_eV": null, "emission_width_at_300_K_eV": null}}, "bader_charges": {"method": "Bader's partition of r²SCAN+rVV10's density in our DFT code, on VASP's structures and spins, in units of e. They are usually much smaller than formal charges.", "by_the_cell's_charge": {"+2": {"guest": 0.71, "nearest_neighbours": [{"element": "Al", "count": 1, "mean_charge": 2.07, "in_the_perfect_crystal": 2.08}, {"element": "As", "count": 4, "mean_charge": -1.19, "in_the_perfect_crystal": -1.15}]}, "+1": {"guest": 0.41, "nearest_neighbours": [{"element": "In", "count": 2, "mean_charge": 0.79, "in_the_perfect_crystal": 0.84}, {"element": "Al", "count": 1, "mean_charge": 2.07, "in_the_perfect_crystal": 2.08}, {"element": "As", "count": 3, "mean_charge": -1.17, "in_the_perfect_crystal": -1.15}]}}}, "second_code": {"method": "Our DFT code repeated the stable states in r²SCAN+rVV10 as single points on VASP's structures and spins, with its own PAW files and its own energies of the elements. It then searched each for a lower electronic state, with the spin free and the atoms held. The structures, the band edges, any change in a larger supercell and any hydrogen-like estimate are taken from the first calculation, so those aren't checked.", "levels_above_valence_band": {"(+2/+1)": {"VASP_eV": 0.56, "dft_eV": 0.57, "difference_as_percent_of_the_gap": 1.2}}, "formation_energy_from_the_elements_in_mid_gap": {"VASP_eV": 1.87, "dft_eV": 1.83, "difference_as_percent": -2.0}, "search_by_charge": {"+2": "It found no state more than 0.05 eV lower.", "+1": "It found no state more than 0.05 eV lower."}}}, "HSE06": {"method": {"name": "HSE06 supercell at one k-point, with the atoms relaxed from where r²SCAN+rVV10 left them after a search in PBEsol, and corrected for its size, with r²SCAN+rVV10's changes of energy in a larger supercell of 96 atoms at four k-points", "program": "Our DFT code, after the semilocal runs in VASP 6.6.1, with our own scripts for the search, the relaxations and the size correction", "known_error": "As it's run here, against 9 measured levels of interstitials (all in Si or Ge), this method was 0.13 eV off on average, or 12% of the gap (28% at worst), where guessing mid-gap is 26% off. Any that it didn't find in the gap (2) count as at its edge. That missed our pass mark, since it lacked over a fifth of the levels. It gave no value for 1 more. The tests of the method as it's run here weren't blind: the calculation, and our rules for which values count, were refined after results on those cases had been seen, though nothing was fitted to them."}, "values": {"host_band_gap_eV": 1.04, "stable_charges": [2, 1, 0], "further_charges_may_be_stable": true, "transition_levels": [{"charges": "+2/+1", "above_valence_band_eV": 0.76, "below_conduction_band_eV": 0.28}, {"charges": "+1/0", "above_valence_band_eV": null, "below_conduction_band_eV": null}], "capture_of_a_carrier": {"check_of_the_relaxation_energy": {"method": "r²SCAN+rVV10 in VASP, on its own structures, corrected for each cell's size", "in_the_first_supercell_at_one_k_point_eV": 0.51}, "charge_before": 1, "captures": "hole", "zero_phonon_line_eV": 0.76, "relaxation_energy_eV": 0.62, "classical_barrier_to_nonradiative_capture_eV": 0.01, "emission_peak_if_radiative_eV": null, "emission_width_at_300_K_eV": null}}}, "DD-RSH-CAM": {"method": {"name": "DD-RSH-CAM supercell at one k-point, with the atoms relaxed from where r²SCAN+rVV10 left them after a search in PBEsol, and corrected for its size, with r²SCAN+rVV10's changes of energy in a larger supercell of 96 atoms at four k-points", "program": "Our DFT code, after the semilocal runs in VASP 6.6.1, with our own scripts for the search, the relaxations and the size correction", "known_error": "As it's run here, against 9 measured levels of interstitials (all in Si or Ge), this method was 0.23 eV off on average, or 20% of the gap (54% at worst), and mostly too high, where guessing mid-gap is 26% off. Any that it didn't find in the gap (2) count as at its edge. That missed our pass mark, since it lacked over a fifth of the levels. It gave no value for 1 more. The tests of the method as it's run here weren't blind: the calculation, and our rules for which values count, were refined after results on those cases had been seen, though nothing was fitted to them."}, "values": {"host_band_gap_eV": 1.15, "stable_charges": null, "transition_levels": [{"charges": "+2/+1", "above_valence_band_eV": null, "below_conduction_band_eV": null}, {"charges": "+1/0", "above_valence_band_eV": null, "below_conduction_band_eV": null}]}}}, "formation_energy_from_the_elements_in_mid_gap": {"about": "The guest comes from its element at 0 K, and any atom that it replaces returns to its own, so no compound limits their chemical potentials. The Fermi level is in the middle of HSE06's gap, and each method has its own lowest charge there. The elements have r²SCAN's structures and magnetic orders in each method, but for weak moments and moves worth under 0.05 eV, and any change that r²SCAN found in a larger supercell is added in each. Unless it's noted otherwise, the r²SCAN and rev-vdW-DF2 values are VASP's, shifted by our DFT code's difference from it on single points in r²SCAN. The HSE06 value comes from the same code and supercells as its levels, with no dispersion forces. The rev-vdW-DF2 value comes from single points in VASP on r²SCAN's structures and spins, at each charge within 0.5 eV of the lowest in r²SCAN. HSE06's and rev-vdW-DF2's formation energies haven't been checked against measurements. HSE06's value rests on elemental Fe, and a hybrid is poorly suited to a magnetic metal.", "r²SCAN+rVV10": {"program": "VASP, shifted towards our DFT code", "charge": 2, "energy_eV": 1.83}, "HSE06": {"program": "our DFT code", "charge": 2, "energy_eV": 1.1, "by_charge_with_fermi_level_at_valence_band_top_eV": {"+2": 0.06, "+1": 0.82}}, "rev-vdW-DF2": {"program": "VASP, shifted towards our DFT code", "charge": 2, "energy_eV": 2.02}, "agreement": {"on_the_sign": "they agree", "spread_eV": 0.92, "spread_as_percent_of_the_mean_size": 56}}, "explaining_quantities": {"about": "These are for the first supercell, and the charges that came out stable, except those whose energy is only an estimate. Each functional relaxes from the last one's structure, and stops once it's predicted to gain under 8 meV more (16 in r²SCAN, after its first step), so distances may be a few hundredths of an Å off its own minimum, or still the last one's. One k-point can split bonds that should be equal, by as much as 6% for a soft centre in a narrow gap, and so a splitting of that size doesn't show a real distortion. A guest's move off its site may be false too. Orbitals are Kohn–Sham ones at the supercell's one k-point, which misses the band edges, and count from that functional's own valence-band top with no correction for the cell's charge, so they aren't transition levels. The nearest atoms needn't all be bonded.", "host_band_edges_on_r²SCAN+rVV10's_structure_with_the_mean_potentials_aligned": {"r²SCAN+rVV10": {"valence_band_top_eV": 0.0, "conduction_band_bottom_eV": 0.74}, "HSE06": {"valence_band_top_eV": -0.17, "conduction_band_bottom_eV": 0.87}}, "host_static_permittivity_in_r²SCAN_principal_values": [13.6, 13.6, 13.6], "r²SCAN+rVV10": {"moments_and_shares": "within VASP's atomic spheres", "by_charge": {"+2": {"nearest_atoms_Å": {"As": [2.48, 2.49, 2.59, 2.59], "Al": [2.96], "In": [3.09, 3.09, 3.1, 3.1]}, "largest_move_of_a_host_atom_Å": 0.12, "the_cell's_moment_μB": 4, "moment_on_the_guest_μB": 3.22, "highest_filled_orbital": {"eV": 0.01, "percent_on_the_guest": 80}, "lowest_empty_orbital": {"eV": 0.67, "percent_on_the_guest": 78}}, "+1": {"nearest_atoms_Å": {"As": [2.45, 2.47, 2.48], "Al": [2.68], "In": [2.7, 2.71]}, "largest_move_of_a_host_atom_Å": 0.13, "the_cell's_moment_μB": 3, "moment_on_the_guest_μB": 2.76, "highest_filled_orbital": {"eV": 0.25, "percent_on_the_guest": 73}, "lowest_empty_orbital": {"eV": 1.58, "percent_on_the_guest": 68}}}}, "HSE06": {"moments_and_shares": "Hirshfeld's and Voronoi's, in our DFT code", "by_charge": {"+2": {"nearest_atoms_Å": {"As": [2.5, 2.51, 2.61, 2.61], "Al": [2.97], "In": [3.1, 3.1, 3.1, 3.1]}, "largest_move_of_a_host_atom_Å": 0.13, "the_cell's_moment_μB": 4, "moment_on_the_guest_μB": 3.41, "highest_filled_orbital": {"eV": -0.58, "percent_on_the_guest": 1}, "lowest_empty_orbital": {"eV": 1.59, "percent_on_the_guest": 56}}, "+1": {"nearest_atoms_Å": {"As": [2.46, 2.48, 2.49], "Al": [2.68], "In": [2.71, 2.71]}, "largest_move_of_a_host_atom_Å": 0.14, "the_cell's_moment_μB": 3, "moment_on_the_guest_μB": 2.82, "highest_filled_orbital": {"eV": -0.09, "percent_on_the_guest": 47}, "lowest_empty_orbital": {"eV": 2.23}}}}, "DD-RSH-CAM": {"moments_and_shares": "Hirshfeld's and Voronoi's, in our DFT code", "by_charge": {"+2": {"is_settled": false, "nearest_atoms_Å": {"As": [2.53, 2.53, 2.62, 2.63], "Al": [2.98, 3.16], "In": [3.1, 3.11, 3.11, 3.11]}, "largest_move_of_a_host_atom_Å": 0.14, "the_cell's_moment_μB": 4, "moment_on_the_guest_μB": 3.66, "highest_filled_orbital": {"eV": -0.59, "percent_on_the_guest": 1}, "lowest_empty_orbital": {"eV": 2.05, "percent_on_the_guest": 12}}}}}, "structure": {"host": {"relaxed_in": "r²SCAN+rVV10", "relaxed_by": "our DFT code", "cell": {"a": 5.973}, "sites": [["In", "3c", 0, 0.5, 0.5], ["Al", "1a", 0, 0, 0], ["As", "4e", 0.2392, 0.2392, 0.2392]], "starting_structure": "an ordered model of a disordered alloy, made by putting other elements into a structure from the Materials Project or the Crystallography Open Database and relaxing it with the learned potential PET-OMat"}, "defect_in_r²SCAN+rVV10": {"supercell_vectors_Å": [[-5.973, -5.973, 5.973], [-5.973, 5.973, 5.973], [-5.973, 0.0, -11.945]], "the_16_nearest_atoms_from_the_guest_by_charge_Å": {"+2": [["As", -1.45, -1.43, -1.42], ["As", -1.45, 1.43, 1.43], ["As", 1.67, -1.41, 1.4], ["As", 1.66, 1.41, -1.41], ["Al", -2.96, 0.0, 0.0], ["In", 0.11, -0.03, 3.09], ["In", 0.11, -3.09, 0.02], ["In", 0.11, 0.01, -3.1], ["In", 0.11, 3.1, -0.02], ["Al", 3.17, 0.01, 0.0], ["As", -4.32, 1.44, -1.45], ["As", -4.34, -1.44, 1.43], ["As", 4.54, 1.44, 1.44], ["As", 4.56, -1.43, -1.43], ["As", -1.47, 1.45, -4.56], ["As", -1.48, 4.56, -1.46]], "+1": [["As", -2.08, 0.91, 0.92], ["As", 1.12, 0.92, -2.0], ["As", 1.13, -2.01, 0.93], ["Al", 2.58, -0.51, -0.5], ["In", -0.45, 2.62, -0.51], ["In", -0.45, -0.52, 2.62], ["As", -1.96, -1.9, -1.89], ["Al", -3.49, -0.52, -0.52], ["In", -0.46, -3.56, -0.51], ["In", -0.45, -0.52, -3.56], ["As", 3.96, 0.92, 0.95], ["As", 1.13, 4.07, 0.96], ["As", 1.12, 0.95, 4.08], ["In", 2.55, 2.49, 2.51], ["As", 4.02, -1.92, -1.91], ["As", -2.03, 4.07, -1.95]]}}}, "notes": {"on all the methods": ["Charges from +4 to −4 were calculated, in a supercell of 48 atoms whose images lie 10.3 Å apart. There, at one mean-value k-point, away from Γ, VASP relaxed 130 defect structures with PBEsol, and then, with r²SCAN+rVV10, the best at each charge that the defect held. A relaxation stops, often at its first step in the second functional, once it is predicted to gain under 4 meV more in the first or 8 meV in the second (16 after its first step), and that gain is counted. One that runs out of steps may have up to 50 meV left. The size correction (after Kumagai and Oba) uses a static permittivity of 13.6. Of the structures in PBEsol, 48 began from random places, at charges of +3, +2, +1 and 0. Where PBEsol left other forms near the best there, the lowest few were relaxed in r²SCAN+rVV10 too. Last, seven in PBEsol began from the best structure of a nearby charge. That stage, with its finds carried to nearby charges, lowered the first supercell's own state by 0.40 eV at +2. Since the first supercell's size can decide between close structures, three more of them, at a charge of +1, were relaxed in r²SCAN+rVV10 in a larger one too. No clearly lower state came of that.", "Only its likeliest places and some random ones were calculated, so a lower one may have been missed.", "A guest that takes a host atom's site, and leaves that atom between the others, can count as this defect too, but the search often misses such forms. The values aren't compared with those of the two as separate defects, which may cost less.", "Only the nearest neighbours are listed, so longer bonds may be left out.", "Every value leaves out spin–orbit coupling, which in r²SCAN+rVV10 narrows the host's gap by 0.10 eV (14%).", "The host was relaxed with its symmetry kept. On a coarser k-mesh that both codes took, VASP's gap with the supercell's PAW files differs from our DFT code's in HSE06 by −0.013 eV (−1.3%), and in DD-RSH-CAM by −0.074 eV (−6.4%). The conduction-band bottom is set by our DFT code's gap, so depths below it from VASP's cells would change by as much against VASP's own.", "DD-RSH-CAM's share of exact exchange comes from the electronic permittivity in r²SCAN, and wasn't made self-consistent. Fitted to the screening in the random-phase approximation on r²SCAN's bands, its inverse range is 1.17 Å⁻¹.", "The search can still miss a lower structure. In 91 settled defects of a random sample, twelve further random starting structures at each charge that they held lowered the least energy at some Fermi level by over 0.1 eV in 11, in r²SCAN's first supercell. The median of those falls was 0.4 eV (17% of the gap), and the largest 1.9 eV. Counting unstable charges too, 27 of 424 states fell by over 0.1 eV. This record's values include no such further random structures.", "At a charge of +2, the stage with random starts replaced the search's earlier state, for a gain of under 0.5 eV. That earlier state didn't go on to any larger supercell or hybrid, where it could be the lower. ", "To scale any error here, 0.1 eV is 9.6% of this crystal's gap in HSE06. The tests and other runs of ours that the methods' notes cite mostly used earlier builds of the programs."], "on r²SCAN+rVV10": ["Aligned by the mean electrostatic potential, HSE06's valence-band top lies 0.17 eV below r²SCAN+rVV10's, and its conduction-band bottom 0.13 eV above r²SCAN+rVV10's, whose gap is 0.74 eV with the supercell's settings. Unless it is said below, a deep level stays put while those edges move, so its depth changes by that edge's shift.", "With r²SCAN+rVV10, VASP also relaxed the states that are stable or nearly so in a larger supercell, of 96 atoms whose images lie 14.6 Å apart, and corrected them likewise. That changed their energies by −0.17 eV at +3, −0.05 eV at +2, +0.01 eV at +1 and +0.01 eV at 0. In that cell they and the perfect crystal were last relaxed with four k-points in place of one, which by itself changed their energies by up to 0.04 eV. The results include those changes, while the structures and the relaxation that follows a capture are the first cell's. Any other charge takes the change of the nearest one that was repeated. Counting from the valence-band top, the first cell alone gave (+2/+1) at 0.50 eV; (+1/0) not settled.", "The level (+1/0) isn't given: a further electron may well be held like the one before it, but this method can't show how deeply. It isn't known whether the defect can turn negative.", "At a charge of +2, with four unpaired electrons and 89% of the atoms' spin on one Fe, it has 4 As at 2.48 to 2.59 Å and 1 Al at 2.96 Å. At a charge of +1, with three unpaired electrons and 97% of the atoms' spin on one Fe, it has 3 As at 2.45 to 2.48 Å, 1 Al at 2.68 Å and 2 In at 2.71 Å.", "These energies put the crystal 8 meV per atom above its competing phases of other formulas, which is within the functional's error, so it is taken as level with them, which narrows the chemical potentials' range or fixes them. From its element at 0 K, whatever else that would form, it costs 0.01 eV less.", "At a charge of +1 the defect can capture a hole from the valence-band top, which frees 0.55 eV. The atoms then move, by 6.2 amu^½ Å in mass-weighted distance, and give 0.51 eV to phonons, so the emission peaks at 0.05 eV. Of that relaxation, 0.06 eV is the correction for the cell's size, mostly for the ions' polarisation beyond it. The motion and its forces are only those within the cell. By the forces that set off that motion, the phonons' mean energy is 14 meV, and so the Huang–Rhys factor is 37. That makes the band 0.20 eV wide at half its height in the cold, and 0.39 eV at 300 K. The two states' parabolas cross 0.00 eV up, which is the classical barrier to capture without light. Any error in HSE06's gap passes into these energies. Stiff modes rule the phonons' mean energy, so the Huang–Rhys factor is a lower bound. This isn't the light of a transition within Fe's own d or f shells, which wasn't calculated. By these energies so much of what the capture frees goes to phonons that it would hardly give light, so its peak and width are only for information. In our tests of an earlier version of this method in GaN, emission peaks were 0.15 to 0.9 eV too low, or 4 to 26% of its gap.", "Where Fe has a partly filled d or f shell, its levels are less sure, since r²SCAN misplaces such a shell.", "These further numbers aren't settled. By r²SCAN+rVV10's own states, at +4, +3, +2, +1, 0, −1, −2, −3 and −4, (+1/0) lies 0.28 eV inside the conduction band.", "These numbers aren't settled, and are only for information. With the Fermi level at the valence-band top, the formation energy came out at 2.39 eV or less at a charge of 0. A bound isn't a run's energy, but that of the next charge with a weakly bound carrier added.", "With the Fermi level at the valence-band top, the formation energy is 4.60 eV at a charge of −1, 6.62 eV at −2, 9.13 eV at −3 and 12.07 eV at −4. By these runs those charges are never stable, and in a larger cell the defect may not keep them.", "The chemical potentials rest on energies at 0 K in r²SCAN+rVV10, by our DFT code, of the elements, the host and any competing phases, each relaxed within its symmetry and searched for lower magnetic states in small cells. Those phases were picked from lists of known and predicted crystals by earlier calculations and learned potentials' estimates, so one may have been missed. Unmeasured cells that seem to be only the host with a little of the guest weren't counted.", "The potentials depend on a compound of which our lists have no measured structure. If it isn't really so stable, the defect would usually cost less."], "on HSE06": ["Our DFT code then relaxed the perfect cell and eight of the defect's structures in HSE06, on the same lattice but without dispersion forces. The perfect cell's atoms hardly moved. The valence-band top and the gap of 1.04 eV are HSE06's by our DFT code for the crystal's own cell, whose atoms were relaxed likewise, but on a k-mesh and with its symmetry kept. That hardly changed the gap.", "At each structure's end our DFT code searched for a lower electronic state, with the net spin free. The atoms were held in that search, so it can miss a state that is lower only once they have moved. At a charge of −4 it found a state 0.36 eV lower, with a net moment of 0.0 μB, which isn't counted, since a carrier is in a band or a wide orbital there, which gains too much by exchange with itself in so small a cell.", "With r²SCAN+rVV10, VASP also relaxed the states that are stable or nearly so in a larger supercell, of 96 atoms whose images lie 14.6 Å apart, and corrected them likewise. That changed their energies by −0.17 eV at +3, −0.05 eV at +2, +0.01 eV at +1 and +0.01 eV at 0. In that cell they and the perfect crystal were last relaxed with four k-points in place of one, which by itself changed their energies by up to 0.04 eV. HSE06 wasn't run in that cell, and its energies at those charges are given the same changes. Any other charge takes the change of the nearest one that was repeated.", "As the Fermi level rises through the gap, the defect's charge goes from +2 to +1, then 0. (+2/+1) lies 0.76 eV above the valence-band top and 0.28 eV below the conduction-band bottom. (+1/0) isn't settled: at a charge of 0, a further electron may well be held like the one before it, but this method can't show by how much. It isn't known whether the defect can turn negative.", "Counting from the valence-band top, the study from r²SCAN+rVV10's energies, in the same gap, has (+2/+1) at 0.55 eV; (+1/0) not settled.", "At a charge of +2, with four unpaired electrons and 85% of the atoms' spin on one Fe, it has 4 As at 2.50 to 2.61 Å and 1 Al at 2.97 Å. At a charge of +1, with three unpaired electrons and 94% of the atoms' spin on one Fe, it has 3 As at 2.46 to 2.49 Å, 1 Al at 2.68 Å and 2 In at 2.71 Å.", "The defect's own relaxation in HSE06 gained 0.00 eV at +3, 0.01 eV at +2, 0.01 eV at +1, 0.01 eV at 0, 0.02 eV at −1, 0.03 eV at −2, 0.06 eV at −3 and 0.03 eV at −4.", "At a charge of +1 the defect can capture a hole from the valence-band top, which frees 0.76 eV. The atoms then move, by 6.2 amu^½ Å in mass-weighted distance, and give 0.62 eV to phonons, so the emission peaks at 0.13 eV. Of that relaxation, 0.08 eV is the correction for the cell's size, mostly for the ions' polarisation beyond it. The motion and its forces are only those within the cell. By the forces that set off that motion, the phonons' mean energy is 15 meV, and so the Huang–Rhys factor is 42. That makes the band 0.23 eV wide at half its height in the cold, and 0.43 eV at 300 K. The two states' parabolas cross 0.01 eV up, which is the classical barrier to capture without light. Any error in HSE06's gap passes into these energies. Stiff modes rule the phonons' mean energy, so the Huang–Rhys factor is a lower bound. This isn't the light of a transition within Fe's own d or f shells, which wasn't calculated. By these energies so much of what the capture frees goes to phonons that it would hardly give light, so its peak and width are only for information. This hybrid's light, as it's calculated here, wasn't checked against measurement.", "Where Fe has a partly filled d or f shell, its levels are less sure, since its starting structures and spins come from semilocal functionals, and a hybrid too can misplace such a shell.", "These further numbers aren't settled. By HSE06's own states, at +3, +2, +1, 0, −1, −2, −3 and −4, (+1/0) lies 0.74 eV inside the conduction band."], "on DD-RSH-CAM": ["Our DFT code then relaxed the perfect cell and eight of the defect's structures in DD-RSH-CAM, on the same lattice but without dispersion forces. The perfect cell's atoms hardly moved. The valence-band top and the gap of 1.15 eV are DD-RSH-CAM's by our DFT code for the crystal's own cell, whose atoms were relaxed likewise, but on a k-mesh and with its symmetry kept. That hardly changed the gap. DD-RSH-CAM's share of exact exchange falls from 100% at short range to 9% at long range, which is the inverse of the crystal's electronic permittivity, and is half way between at 0.4 Å.", "At each structure's end our DFT code searched for a lower electronic state, with the net spin free. The atoms were held in that search, so it can miss a state that is lower only once they have moved. At a charge of −3 the state that counts is that search's, with three unpaired electrons, and lies 0.79 eV below the state with one unpaired electron from which the search began, which is part of its gain on relaxing. At a charge of −4 the state that counts is that search's, with two unpaired electrons, and lies 3.44 eV below the state with no net spin from which the search began, which is part of its gain on relaxing.", "With r²SCAN+rVV10, VASP also relaxed the states that are stable or nearly so in a larger supercell, of 96 atoms whose images lie 14.6 Å apart, and corrected them likewise. That changed their energies by −0.17 eV at +3, −0.05 eV at +2, +0.01 eV at +1 and +0.01 eV at 0. In that cell they and the perfect crystal were last relaxed with four k-points in place of one, which by itself changed their energies by up to 0.04 eV. DD-RSH-CAM wasn't run in that cell, and its energies at those charges are given the same changes. Any other charge takes the change of the nearest one that was repeated.", "As the Fermi level rises through the gap, the defect's charge seems to go from +2 to +1, then 0. (+2/+1) isn't settled: at a charge of +1, a further electron may well be held like the one before it, but this method can't show by how much. (+1/0) isn't settled: at a charge of +1, a further electron may well be held like the one before it, but this method can't show by how much. It isn't known whether the defect can turn negative.", "Counting from the valence-band top, the study from r²SCAN+rVV10's energies, in HSE06's gap of 1.0 eV, has (+2/+1) at 0.55 eV; (+1/0) not settled. That puts (+2/+1) 0.48 eV below HSE06's conduction-band bottom.", "At a charge of +2, with four unpaired electrons and 91% of the atoms' spin on one Fe, it has 4 As at 2.53 to 2.63 Å and 1 Al at 2.98 Å.", "The defect's own relaxation in DD-RSH-CAM gained 0.02 eV at +3, 0.05 eV at +2, 0.03 eV at +1, 0.09 eV at 0, 0.07 eV at −1, 0.25 eV at −2, 1.24 eV at −3 and 3.68 eV at −4.", "Where Fe has a partly filled d or f shell, its levels are less sure, since its starting structures and spins come from semilocal functionals, and a hybrid too can misplace such a shell.", "These further numbers aren't settled. By DD-RSH-CAM's own states, at +3, +2, +1, 0, −1, −2, −3 and −4, (+2/+1) lies 0.43 eV inside the conduction band, and (+1/0) lies 0.84 eV inside the conduction band."]}, "run_times": ["HSE06 single point, with a search for lower states, in our DFT code, 2 runs (48 to 49 atoms): 263 to 633 s each on 8 vCPUs (AMD EPYC).", "HSE06 relaxation, with a search for lower states, in our DFT code, 10 runs (48 to 49 atoms): 142 to 3,561 s each on 8 vCPUs (AMD EPYC, Intel Xeon).", "HSE06 band edges of the host in our DFT code, 2 runs (8 atoms): 15 to 27 s each on 16 vCPUs (Intel Xeon).", "HSE06 relaxation of the host's own cell in our DFT code (8 atoms): 22 s on 8 vCPUs (Intel Xeon).", "DD-RSH-CAM single point, with a search for lower states, in our DFT code (48 atoms): 393 s on 8 vCPUs (Intel Xeon).", "DD-RSH-CAM relaxation, with a search for lower states, in our DFT code, 10 runs (48 to 49 atoms): 282 to 19,930 s each on 8 vCPUs (AMD EPYC, Intel Xeon).", "DD-RSH-CAM band edges of the host in our DFT code, 2 runs (8 atoms): 15 to 18 s each on 16 vCPUs (AMD EPYC).", "DD-RSH-CAM relaxation of the host's own cell in our DFT code (8 atoms): 57 s on 8 vCPUs (Intel Xeon).", "HSE06 single point of a reference in our DFT code (1 atoms): 43 s on 8 vCPUs (AMD EPYC).", "r²SCAN+rVV10 single point, with a search for lower states, in our DFT code, 3 runs (48 to 49 atoms): 121 to 334 s each on 8 vCPUs (AMD EPYC, Intel Xeon).", "r²SCAN+rVV10 single point of a reference in our DFT code (1 atoms): 4 s on 8 vCPUs (AMD EPYC)."]}